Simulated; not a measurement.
{"formula": "In7AlP8", "space_group": "F-43m", "property": "point defect", "of": {"defect": "O on P's site", "site": ["P", "16e", 0.875, 0.875, 0.875]}, "method": {"name": "r²SCAN+rVV10 supercell at one k-point, searched from several starting structures in PBEsol, corrected for its size, and set against HSE06's band edges", "program": "VASP 6.6.1, with our DFT code for the band edges and the permittivity, and pydefect 0.10.1 for the correction", "known_error": "Twenty donors' levels were 0.15 eV from measured ones on average, but the seven deeper than 0.1 eV were 0.4 off and the worst 1.4; formation energies were 0.5 eV off for Schottky and Frenkel pairs, nearly all in halides, and a like calculation of neutral oxygen vacancies was 0.8 eV off."}, "notes": ["Charges from +1 to −1 were calculated, in a supercell of 64 atoms whose images lie 11.7 Å apart. There, at one mean-value k-point, away from Γ, VASP relaxed nine defect structures with PBEsol, and then, with r²SCAN+rVV10, the best at each charge that the defect held. A relaxation stops, often at its first step in the second functional, once it is predicted to gain under 4 meV more in the first or 8 meV in the second, and that gain is counted. One that runs out of steps may have up to 50 meV left. The size correction (after Kumagai and Oba) uses a static permittivity of 12.0. Of two sites it is on the one that is lowest at a charge of +1, by 0.33 eV in PBEsol. Its other charges were started only there, and on another site its levels may differ.", "O₂ is taken as no richer than at 1000 K and 1 bar, and all else is at 0 K.", "Only the nearest neighbours are listed, so longer bonds may be left out.", "The remaining notes are on the crystal's structure and ground state.", "The gap in r²SCAN+rVV10 is typically 20 to 30% too narrow, by our tests."], "structure": {"cell": {"a": 11.663}, "sites": [["In", "4a", 0, 0, 0], ["In", "24g", 0.0006, 0.25, 0.25], ["Al", "4b", 0.5, 0.5, 0.5], ["P", "16e", 0.3806, 0.3806, 0.3806], ["P", "16e", 0.875, 0.875, 0.875]], "relaxed_in": "r²SCAN+rVV10", "starting_structure": "an ordered model of a disordered alloy, made by putting other elements into a structure from the Materials Project or the Crystallography Open Database and relaxing it with the learned potential PET-OMat"}, "values": {"host_band_gap_eV": 1.7, "stable_charges": [1, 0, -1], "transition_levels": [{"charges": "+1/0", "above_valence_band_eV": 1.19, "below_conduction_band_eV": 0.51}, {"charges": "0/-1", "above_valence_band_eV": 1.51, "below_conduction_band_eV": 0.18}], "formation_energy_with_fermi_level_at_valence_band_top_eV": {"+1": 2.23, "0": 3.43, "-1": 4.94}, "formation_energy_with_fermi_level_in_mid_gap_eV": 3.08, "growth_for_these_energies": {"favours_the_defect": "most", "chemical_potentials_from_elements_at_0_K_eV": {"O": -5.11, "P": -0.7}, "in_equilibrium_with": ["the phases into which the crystal would decompose, in its place", "elemental In", "solid InP from the Materials Project", "solid Al₂O₃ from the Materials Project"]}, "unpaired_electrons": {"+1": 0, "0": 1, "-1": 0}, "capture_of_a_carrier": {"charge_before": 0, "captures": "hole", "zero_phonon_line_eV": 1.19, "relaxation_energy_eV": 0.12, "mean_phonon_energy_meV": 29, "huang_rhys_factor": 4.0, "classical_barrier_to_nonradiative_capture_eV": 2.46, "emission_peak_if_radiative_eV": 1.07, "emission_width_at_300_K_eV": 0.19}}, "ground_state": {"method": "r²SCAN+rVV10", "program": "our DFT code", "energy_above_hull_meV_per_atom": 9, "magnetic_order": "none"}, "notes_on_the_results": {"notes": ["Aligned by the mean electrostatic potential, HSE06's valence-band top lies 0.24 eV below r²SCAN+rVV10's, and its conduction-band bottom 0.10 eV above r²SCAN+rVV10's, whose gap is 1.36 eV with the supercell's settings. Unless it is said below, a deep level stays put while those edges move, so its depth changes by that edge's shift.", "At a charge of +1, it has 4 In at 2.32 Å, where P had 4 In at 2.53 Å. At a charge of 0, with one unpaired electron and 39% of the atoms' spin on four In, it has 4 In at 2.28 Å, where P had 4 In at 2.53 Å. At a charge of −1, it has 4 In at 2.23 to 2.26 Å, where P had 4 In at 2.53 Å.", "These energies put the crystal 9 meV per atom above its competing phases of other formulas, which is within the functional's error, so it is taken as level with them, which narrows the chemical potentials' range or fixes them.", "At a charge of 0 the defect can capture a hole from the valence-band top, which frees 1.19 eV. The atoms then move, by 1.2 amu^½ Å in mass-weighted distance, and give 0.12 eV to phonons, so the emission peaks at 1.07 eV. Of that relaxation, 0.04 eV is the correction for the cell's size, mostly for the ions' polarisation beyond it. The motion and its forces are only those within the cell. By the forces that set off that motion, the phonons' mean energy is 29 meV, and so the Huang–Rhys factor is 4.0. That makes the band 0.14 eV wide at half its height in the cold, and 0.19 eV at 300 K. The two states' parabolas cross 2.5 eV up, which is the classical barrier to capture without light. Any error in HSE06's gap passes into these energies. Stiff modes rule the phonons' mean energy, so the Huang–Rhys factor is a lower bound. In our tests in GaN, this method's emission peaks were 0.15 to 0.9 eV too low."]}, "run_times": {"this_property": ["Our DFT code, r²SCAN single point, 2 runs (16 atoms): 6 s (3×3×3 k-mesh) and 10 s (5×5×5 k-mesh) on 4 vCPUs (AMD EPYC).", "Our DFT code, r²SCAN single point with band energies, 3 runs (16 atoms): from 11 s (3×3×3 k-mesh, bands at 2 k-points) to 17 s (4×4×4 k-mesh, bands at 4 k-points) on 4 vCPUs (AMD EPYC), summing to 42 s.", "Our DFT code, HSE06 single point (16 atoms, 4×4×4 k-mesh): 47 s on 16 vCPUs (AMD EPYC).", "Our DFT code, r²SCAN DFPT Γ-point phonons, permittivity and Born charges with their ground state (16 atoms, 4×4×4 k-mesh, 4×4×4 k-mesh for the density and further k-points of its own for the field's response): 74 s on 16 vCPUs (AMD EPYC).", "pydefect, finite-size charge corrections, 11 runs: 2 to 3 s each on 4 vCPUs, summing to 25 s.", "Its runs, timed or not, include those on the perfect crystal, and any on an element, but not those behind its hull of competing phases."]}}